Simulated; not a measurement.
{"material": "amorphous Ta₀.₉B₀.₁O₂.₄ on Si", "family": "amorphous insulators on silicon, germanium and other cubic channels", "design": {"channel": "Si", "host": "Ta", "guest": "B", "share": 0.1, "nitrogen": 0}, "what": "one cell of amorphous Ta₀.₉B₀.₁O₂.₄", "formula": "Ta27B3O72", "method": "Quenched from the melt with the learned potential PET-MAD, which also gave the vibrations, and relaxed with its cell in r²SCAN (our DFT code). The gap with vibrations is from one snapshot, so its difference from the gap at rest is noisy. A gap is at Γ. It passes over one filled level for every 20 anions, and up to as many empty ones that are spread over fewer than ten atoms. The optical permittivity is from r²SCAN in VASP.", "check_against_measurements": {"summary": "This method failed its check, against internal photoemission from one group on 12 channels and photoemission from seven groups on silicon. Between channels, a change in the insulator's conduction edge over the channel's valence edge was 0.68 eV off (root mean square), where 0.5 was allowed and predicting no change gives 0.70. A change of insulator was 0.69 eV off for electrons, against 0.64, and 0.87 for holes, against 0.92. Without silica, both were about twice as far off as predicting no change. Against internal photoemission, the conduction edges of insulators other than silica lay 0.5 eV too low on silicon, on average, and 0.5 eV too high on germanium. Barriers for holes were 0.7 eV too high on average, and Al₂O₃'s and HfO₂'s on silicon 0.9 to 2.3 eV too high. Nine of the alloy channels weren't compared, SiGe among them. The channel's gap, which the barrier for electrons subtracts, is unchecked, as are the density, the permittivity and the bonds.", "properties": {}}, "caveats": ["By our own rule, a cell is partly crystallised if its cations' strongest Bragg peak is over half a perfect crystal's. Glassy ones have 0.15 to 0.4 of it, and some lie between.", "The hybrid's gaps of these glasses can miss those of real films by about 2 eV either way. Silica's is 9.9 eV against a measured 8.9 (Afanas'ev and Stesmans, 2000)."], "quench_ps": 14.1, "partly_crystallised": false, "density_g_cm3": 6.33, "optical_permittivity_zz": 3.715, "gap_ev": {"r2scan": 4.017, "hse06": 5.087, "dielectric_dependent_pbe0": 6.035, "dielectric_dependent_pbe0_with_vibrations": 5.856}, "cations": {"B": {"anions_around": 3.333, "median_bond_angstrom": 1.403}, "Ta": {"anions_around": 5.556, "median_bond_angstrom": 1.936}}, "largest_force_left_ev_angstrom": 0.049, "structure_from_learned_potential": {"lattice_angstrom": [[11.619, 0.0, 0.0], [0.0, 11.619, 0.0], [0.0, 0.0, 11.619]], "sites_fractional": [["B", 0.0419, 0.1995, 0.1162], ["Ta", 0.0054, 0.7998, 0.4582], ["O", 0.551, 0.0082, 0.4557], ["O", 0.5802, 0.1139, 0.1753], ["Ta", 0.4598, 0.2164, 0.1192], ["O", 0.6881, 0.3504, 0.5238], ["O", 0.36, 0.38, 0.6914], ["Ta", 0.2337, 0.994, 0.0674], ["O", 0.3618, 0.0907, 0.101], ["O", 0.7502, 0.0687, 0.8672], ["B", 0.8026, 0.4012, 0.3017], ["O", 0.9646, 0.4876, 0.5439], ["O", 0.1491, 0.1945, 0.0713], ["O", 0.3749, 0.6084, 0.7233], ["Ta", 0.2759, 0.4969, 0.6196], ["Ta", 0.5884, 0.8292, 0.8332], ["O", 0.3183, 0.4688, 0.9239], ["O", 0.6348, 0.683, 0.1294], ["O", 0.0691, 0.8782, 0.7795], ["O", 0.2018, 0.0338, 0.9026], ["Ta", 0.4582, 0.6436, 0.4026], ["O", 0.764, 0.9, 0.5728], ["O", 0.704, 0.1263, 0.6098], ["O", 0.8918, 0.095, 0.4204], ["O", 0.3337, 0.3244, 0.1132], ["O", 0.0461, 0.9509, 0.5054], ["O", 0.7888, 0.6389, 0.6396], ["O", 0.5038, 0.4822, 0.419], ["Ta", 0.7784, 0.2262, 0.494], ["O", 0.4967, 0.1908, 0.7366], ["Ta", 0.4349, 0.3052, 0.827], ["Ta", 0.1191, 0.8072, 0.1964], ["O", 0.7529, 0.8514, 0.7981], ["Ta", 0.8366, 0.1418, 0.9783], ["Ta", 0.1385, 0.7261, 0.7674], ["O", 0.0832, 0.9098, 0.07], ["O", 0.7987, 0.2912, 0.9217], ["O", 0.2188, 0.7156, 0.108], ["O", 0.3267, 0.5785, 0.4923], ["Ta", 0.2225, 0.3536, 0.0002], ["Ta", 0.7117, 0.7482, 0.5451], ["O", 0.9225, 0.047, 0.6879], ["O", 0.5745, 0.7734, 0.6381], ["O", 0.0244, 0.718, 0.5968], ["Ta", 0.4371, 0.5797, 0.8666], ["O", 0.9739, 0.0929, 0.9121], ["O", 0.0834, 0.3483, 0.8921], ["O", 0.5934, 0.9812, 0.7219], ["O", 0.2256, 0.7192, 0.9001], ["O", 0.1738, 0.4003, 0.5353], ["Ta", 0.5136, 0.7664, 0.1211], ["O", 0.1344, 0.1135, 0.6709], ["Ta", 0.9362, 0.5811, 0.675], ["Ta", 0.6048, 0.0154, 0.3023], ["O", 0.9798, 0.8967, 0.2846], ["O", 0.7509, 0.9554, 0.3011], ["Ta", 0.7647, 0.9913, 0.7139], ["O", 0.0138, 0.1337, 0.2111], ["O", 0.9308, 0.2519, 0.5723], ["Ta", 0.08, 0.0336, 0.8029], ["O", 0.1222, 0.7491, 0.362], ["O", 0.8562, 0.4779, 0.2336], ["O", 0.1329, 0.4534, 0.0966], ["O", 0.2981, 0.2485, 0.8867], ["O", 0.5253, 0.4478, 0.8429], ["O", 0.9255, 0.5072, 0.0216], ["O", 0.5697, 0.8633, 0.9878], ["Ta", 0.0018, 0.5181, 0.1732], ["O", 0.2443, 0.7931, 0.6537], ["Ta", 0.5645, 0.3367, 0.3962], ["O", 0.8692, 0.3328, 0.3765], ["O", 0.4286, 0.8378, 0.7942], ["O", 0.819, 0.069, 0.1212], ["O", 0.6177, 0.6882, 0.4269], ["O", 0.2293, 0.9285, 0.2228], ["O", 0.6878, 0.3921, 0.298], ["O", 0.4936, 0.2273, 0.509], ["O", 0.5155, 0.2598, 0.9749], ["O", 0.4131, 0.7814, 0.479], ["O", 0.5288, 0.8901, 0.2337], ["Ta", 0.9319, 0.3893, 0.918], ["Ta", 0.8976, 0.031, 0.2681], ["B", 0.287, 0.7447, 0.0092], ["O", 0.4298, 0.6759, 0.252], ["O", 0.8979, 0.4561, 0.7736], ["O", 0.1487, 0.566, 0.6998], ["O", 0.4785, 0.2846, 0.2716], ["O", 0.0066, 0.6733, 0.183], ["O", 0.098, 0.2079, 0.4424], ["O", 0.8544, 0.7478, 0.4389], ["Ta", 0.3977, 0.8366, 0.6327], ["Ta", 0.5238, 0.0961, 0.5999], ["O", 0.3903, 0.9962, 0.6118], ["O", 0.9904, 0.666, 0.8071], ["Ta", 0.0357, 0.3678, 0.4544], ["O", 0.4005, 0.6804, 0.0078], ["Ta", 0.0249, 0.1092, 0.5464], ["O", 0.3197, 0.8671, 0.0181], ["O", 0.0636, 0.4455, 0.3176], ["O", 0.9525, 0.2617, 0.0651], ["O", 0.679, 0.1759, 0.3744], ["O", 0.5778, 0.6688, 0.8551]]}, "structure_after_r2scan": {"lattice_angstrom": [[12.11, -0.148, 0.017], [-0.148, 11.502, 0.323], [0.017, 0.323, 11.442]], "sites_fractional": [["B", 0.0492, 0.1899, 0.1143], ["Ta", 0.9996, 0.7986, 0.4556], ["O", 0.5554, 0.0037, 0.4599], ["O", 0.5752, 0.1183, 0.1772], ["Ta", 0.4614, 0.2225, 0.117], ["O", 0.6913, 0.3471, 0.5235], ["O", 0.3585, 0.3804, 0.6793], ["Ta", 0.2332, 0.0074, 0.0687], ["O", 0.3629, 0.0964, 0.1042], ["O", 0.7577, 0.0634, 0.8636], ["B", 0.8045, 0.4069, 0.295], ["O", 0.9577, 0.497, 0.542], ["O", 0.1543, 0.1842, 0.0746], ["O", 0.3778, 0.6209, 0.7007], ["Ta", 0.2711, 0.4963, 0.6149], ["Ta", 0.5971, 0.8182, 0.8369], ["O", 0.3032, 0.5008, 0.928], ["O", 0.6234, 0.6825, 0.1365], ["O", 0.0673, 0.874, 0.7864], ["O", 0.2023, 0.0441, 0.896], ["Ta", 0.4615, 0.6386, 0.4056], ["O", 0.758, 0.8976, 0.5728], ["O", 0.7031, 0.1203, 0.6116], ["O", 0.8869, 0.0948, 0.42], ["O", 0.3382, 0.3287, 0.1093], ["O", 0.0409, 0.9514, 0.498], ["O", 0.7817, 0.6315, 0.6536], ["O", 0.5096, 0.479, 0.4236], ["Ta", 0.778, 0.2269, 0.4913], ["O", 0.4946, 0.1872, 0.7322], ["Ta", 0.4377, 0.3073, 0.8181], ["Ta", 0.115, 0.8087, 0.1926], ["O", 0.7536, 0.8423, 0.8055], ["Ta", 0.8423, 0.1376, 0.9714], ["Ta", 0.1338, 0.7217, 0.7717], ["O", 0.0845, 0.9174, 0.0655], ["O", 0.8117, 0.2901, 0.9215], ["O", 0.217, 0.7222, 0.1133], ["O", 0.325, 0.5688, 0.4772], ["Ta", 0.2293, 0.3704, 0.9998], ["Ta", 0.7077, 0.7431, 0.5515], ["O", 0.9177, 0.0381, 0.6816], ["O", 0.5848, 0.7621, 0.6513], ["O", 0.0253, 0.7178, 0.603], ["Ta", 0.4243, 0.6069, 0.8616], ["O", 0.9751, 0.0945, 0.904], ["O", 0.0994, 0.3563, 0.8896], ["O", 0.5971, 0.9714, 0.7309], ["O", 0.227, 0.7241, 0.9011], ["O", 0.1578, 0.4063, 0.5437], ["Ta", 0.5116, 0.7699, 0.1233], ["O", 0.1239, 0.1127, 0.665], ["Ta", 0.927, 0.5831, 0.674], ["Ta", 0.6079, 0.0141, 0.3052], ["O", 0.9711, 0.8903, 0.283], ["O", 0.7484, 0.9549, 0.3073], ["Ta", 0.7671, 0.9863, 0.7124], ["O", 0.0131, 0.1258, 0.2127], ["O", 0.9263, 0.2503, 0.5707], ["Ta", 0.0809, 0.0307, 0.8057], ["O", 0.1089, 0.7434, 0.3615], ["O", 0.8606, 0.4738, 0.2132], ["O", 0.1328, 0.4466, 0.103], ["O", 0.3047, 0.2671, 0.8868], ["O", 0.4935, 0.4627, 0.8359], ["O", 0.9425, 0.5071, 0.0071], ["O", 0.5694, 0.8683, 0.9849], ["Ta", 0.0054, 0.5196, 0.1657], ["O", 0.2384, 0.8006, 0.6563], ["Ta", 0.5716, 0.3371, 0.3934], ["O", 0.8669, 0.3398, 0.3758], ["O", 0.4338, 0.7973, 0.8054], ["O", 0.8201, 0.0685, 0.1222], ["O", 0.6152, 0.6913, 0.4325], ["O", 0.221, 0.9328, 0.2238], ["O", 0.6938, 0.4041, 0.2978], ["O", 0.5039, 0.2195, 0.5036], ["O", 0.5167, 0.2635, 0.9683], ["O", 0.4187, 0.7705, 0.4896], ["O", 0.5347, 0.8892, 0.2364], ["Ta", 0.9514, 0.3827, 0.9178], ["Ta", 0.8933, 0.0265, 0.2706], ["B", 0.2859, 0.7555, 0.0125], ["O", 0.4262, 0.6783, 0.2558], ["O", 0.9105, 0.4429, 0.7667], ["O", 0.1657, 0.5713, 0.707], ["O", 0.491, 0.2979, 0.2622], ["O", 0.0055, 0.6771, 0.1684], ["O", 0.0861, 0.2175, 0.4387], ["O", 0.8544, 0.7429, 0.4505], ["Ta", 0.3903, 0.8123, 0.6424], ["Ta", 0.5278, 0.0851, 0.6069], ["O", 0.4044, 0.9778, 0.625], ["O", 0.993, 0.6511, 0.8103], ["Ta", 0.0262, 0.3745, 0.4607], ["O", 0.3939, 0.6937, 0.0146], ["Ta", 0.0165, 0.1069, 0.5417], ["O", 0.3115, 0.8801, 0.0159], ["O", 0.0553, 0.458, 0.3201], ["O", 0.967, 0.2542, 0.0564], ["O", 0.6831, 0.1785, 0.3708], ["O", 0.5768, 0.6576, 0.8799]]}, "run_times": ["r²SCAN and HSE06 on the channel's crystal in our DFT code (8 atoms): 26 s on 16 vCPUs (Intel Xeon).", "melt, quench and vibrations of the glass with PET-MAD, 6 runs (102 atoms): 1,317 to 2,329 s each on 4 vCPUs (AMD EPYC, Intel Xeon).", "r²SCAN relaxation of the glass in our DFT code, 6 runs (102 atoms): 221 to 754 s each on 16 vCPUs (AMD EPYC, Intel Xeon).", "levels of the glass in our DFT code, once with HSE06 and twice with dielectric-dependent PBE0, 6 runs (102 atoms): 272 to 365 s each on 16 vCPUs (AMD EPYC, Intel Xeon).", "melt and quench of the insulator on the channel with PET-MAD, 10 runs (213 atoms): 473 to 894 s each on 16 vCPUs (Intel Xeon).", "r²SCAN relaxation of the stack in our DFT code, 10 runs (213 atoms): 121 to 299 s each on 16 vCPUs (AMD EPYC, Intel Xeon)."]}